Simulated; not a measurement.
{"formula": "C22H18N4O6", "space_group": "P-1", "property": "Bader charges", "method": {"name": "r²SCAN+rVV10, with Bader's analysis of the density", "program": "our DFT code", "known_error": "In our tests on over 100 crystals, our DFT code's and VASP's mean charges of an element differed by 0.01 e in the median, and by about 0.3 e at most, in perchlorates, where our DFT code's match a calculation with all the electrons."}, "notes": ["Sites are numbered by element in the order of the structure's list, and are given only where an element's atoms differ by 0.05 e or more.", "A Bader charge is not an oxidation state: in a salt it's usually smaller, and in an alloy it also counts how the atoms share the space.", "Our own script averages the atoms' charges, and gives any maximum of the density on a bond between two like atoms of a non-metal or metalloid to those atoms.", "The remaining notes are on the crystal's structure and ground state.", "In a crystal of molecules, the gap in r²SCAN+rVV10 was typically 35 to 45% narrower than by G₀W₀ in our tests."], "structure": {"cell": {"a": 4.824, "b": 9.736, "c": 10.139, "alpha": 99.48, "beta": 102.98, "gamma": 89.82}, "sites": [["C", "2i", 0.0192, 0.4125, 0.265], ["C", "2i", 0.0454, 0.8628, 0.7057], ["C", "2i", 0.0618, 0.0052, 0.6952], ["C", "2i", 0.0782, 0.8982, 0.2315], ["C", "2i", 0.1196, 0.1761, 0.2056], ["C", "2i", 0.1467, 0.6191, 0.6479], ["C", "2i", 0.1833, 0.7563, 0.632], ["C", "2i", 0.2449, 0.9389, 0.1464], ["C", "2i", 0.2646, 0.0763, 0.1325], ["C", "2i", 0.362, 0.7924, 0.5444], ["C", "2i", 0.4787, 0.4301, 0.948], ["H", "2i", 0.0556, 0.5174, 0.2493], ["H", "2i", 0.0598, 0.7892, 0.2389], ["H", "2i", 0.1869, 0.0403, 0.6302], ["H", "2i", 0.2536, 0.5365, 0.5959], ["H", "2i", 0.2576, 0.339, 0.1237], ["H", "2i", 0.3593, 0.8604, 0.0928], ["H", "2i", 0.3879, 0.1107, 0.0662], ["H", "2i", 0.4445, 0.3231, 0.7112], ["H", "2i", 0.4465, 0.8986, 0.5577], ["O", "2i", 0.3831, 0.3259, 0.983], ["O", "2i", 0.4088, 0.2525, 0.6214], ["O", "2i", 0.4554, 0.5653, 0.1645], ["N", "2i", 0.1426, 0.3134, 0.1942], ["N", "2i", 0.4168, 0.6985, 0.4495]], "relaxed_in": "r²SCAN+rVV10", "starting_structure": "a measured one from the Crystallography Open Database"}, "values": {"mean_charges_e": {"C": 0.3, "H": 0.22, "O": -1.1, "N": -0.98}, "charges_of_unlike_sites_e": {"C1": 0.55, "C2": 0.0, "C3": -0.04, "C4": 0.0, "C5": 0.44, "C6": 0.04, "C7": 0.0, "C8": -0.03, "C9": -0.01, "C10": 0.64, "C11": 1.74, "H1": 0.15, "H2": 0.08, "H3": 0.09, "H4": 0.12, "H5": 0.57, "H6": 0.11, "H7": 0.09, "H8": 0.65, "H9": 0.08, "O1": -1.27, "O2": -0.77, "O3": -1.27, "N1": -1.38, "N2": -0.58}, "mean_basin_volumes_Å3": {"C": 9.5, "H": 5.0, "O": 16.6, "N": 14.2}}, "ground_state": {"method": "r²SCAN+rVV10", "program": "our DFT code", "energy_above_hull_meV_per_atom": 272, "magnetic_order": "none"}, "notes_on_the_results": {"notes": ["The remaining notes are on the crystal's structure and ground state.", "Its volume ends 6% smaller than in the measured structure from which it began. The calculation leaves out thermal and zero-point expansion."]}, "run_times": {"this_property": ["Our DFT code, r²SCAN+rVV10 single point with Bader charges (50 atoms, 90 k-points): 28 s on 16 vCPUs (AMD EPYC)."]}}